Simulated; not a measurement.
{"series": "Loss of L from SnCl2L as a neutral molecule, in the gas", "what_changes": "the ligand L", "about": "These values are gathered from the members' own records, and the series may have further members that aren't given here. A pair of members is compared in the methods that have both. The methods disagree on it if two put it in opposite orders, each by more than any stated margin, and it's otherwise too close to tell if one is within that margin. Signs are counted likewise. A percentage is null where the mean size is within the margin. Agreement between methods doesn't show that they're right.", "quantities": [{"quantity": "the reaction's enthalpy at 298 K, in kJ/mol", "methods_and_checks": ["Single points, in Gaussian bases, on PBE0-D3(BJ) structures, with shared vibrational and spin–orbit terms. CCSD(T) is in a triple-zeta basis, with MP2's correction to quadruple zeta. A member may never have been made. The check that follows covers only the members that are marked as within it. On 25 measured binding enthalpies of neutral ligands (mostly CO on transition metals, and amines and ethers on group 13), ωB97M-V is off by a mean of 13 kJ/mol (12%), and misses the marks that were set beforehand."], "members": [{"member": "SnCl2(C2H4) (L = C2H4, ethylene)", "note": "In the lowest form found, C2H4 is only loosely held, over 1.3 times the sum of the covalent radii from the centre.", "ωB97M-V": 31.7, "PBE0-D3(BJ)": 35.5, "r²SCAN-D4": 33.8, "ωB97M(2)": 30.0, "CCSD(T)": 28.5}, {"member": "SnCl2(CO) (L = CO, carbonyl)", "note": "In the lowest form found, CO is only loosely held, over 1.3 times the sum of the covalent radii from the centre.", "ωB97M-V": 15.8, "PBE0-D3(BJ)": 19.2, "r²SCAN-D4": 18.4, "ωB97M(2)": 15.2, "CCSD(T)": 13.2}, {"member": "SnCl2(PMe3) (L = PMe3, trimethylphosphine)", "ωB97M-V": 102.8, "PBE0-D3(BJ)": 115.6, "r²SCAN-D4": 111.7, "ωB97M(2)": 103.6, "CCSD(T)": 101.0}, {"member": "SnCl2(AsH3) (L = AsH3, arsine)", "ωB97M-V": 32.7, "PBE0-D3(BJ)": 39.8, "r²SCAN-D4": 35.8, "ωB97M(2)": 33.7, "CCSD(T)": 30.3}, {"member": "SnCl2(NH3) (L = NH3, ammine)", "ωB97M-V": 89.4, "PBE0-D3(BJ)": 90.7, "r²SCAN-D4": 92.0, "ωB97M(2)": 88.4, "CCSD(T)": 85.5}, {"member": "SnCl2(NH2Me) (L = NH2Me, methylamine)", "ωB97M-V": 104.6, "PBE0-D3(BJ)": 104.9, "r²SCAN-D4": 107.2, "ωB97M(2)": 105.3, "CCSD(T)": 103.2}, {"member": "SnCl2(NHMe2) (L = NHMe2, dimethylamine)", "ωB97M-V": 112.4, "PBE0-D3(BJ)": 111.8, "r²SCAN-D4": 113.7, "ωB97M(2)": 114.5, "CCSD(T)": 113.7}, {"member": "SnCl2(NMe3) (L = NMe3, trimethylamine)", "ωB97M-V": 111.4, "PBE0-D3(BJ)": 109.3, "r²SCAN-D4": 110.7, "ωB97M(2)": 114.3, "CCSD(T)": 114.8}, {"member": "SnCl2(py) (L = py, pyridine)", "ωB97M-V": 97.5, "PBE0-D3(BJ)": 97.6, "r²SCAN-D4": 99.5, "ωB97M(2)": 99.9, "CCSD(T)": 97.5}, {"member": "SnCl2(NCMe) (L = NCMe, acetonitrile)", "ωB97M-V": 57.8, "PBE0-D3(BJ)": 57.4, "r²SCAN-D4": 59.6, "ωB97M(2)": 54.9, "CCSD(T)": 53.1}, {"member": "SnCl2(OH2) (L = OH2, aqua)", "ωB97M-V": 65.6, "PBE0-D3(BJ)": 63.6, "r²SCAN-D4": 68.1, "ωB97M(2)": 63.0, "CCSD(T)": 59.9}, {"member": "SnCl2(OMe2) (L = OMe2, dimethyl ether)", "ωB97M-V": 72.2, "PBE0-D3(BJ)": 66.7, "r²SCAN-D4": 70.3, "ωB97M(2)": 72.6, "CCSD(T)": 71.9}, {"member": "SnCl2(thf) (L = thf, tetrahydrofuran)", "ωB97M-V": 85.5, "PBE0-D3(BJ)": 79.2, "r²SCAN-D4": 83.5, "ωB97M(2)": 86.0, "CCSD(T)": 84.7}, {"member": "SnCl2(SMe2) (L = SMe2, dimethyl sulfide)", "ωB97M-V": 81.0, "PBE0-D3(BJ)": 87.9, "r²SCAN-D4": 87.3, "ωB97M(2)": 81.0, "CCSD(T)": 79.6}], "agreement": {"margin": 4.0, "all methods": {"on_each_member's_sign": {"agree": 14, "disagree": 0}, "on_each_pair's_order": {"agree": 80, "disagree": 2, "too_close_to_tell": 9}}, "PBE0-D3(BJ) against ωB97M-V": {"on_each_member's_sign": {"agree": 14, "disagree": 0}, "on_each_pair's_order": {"agree": 82, "disagree": 2, "too_close_to_tell": 7}, "mean_difference": 1.34, "mean_absolute_difference_as_percent_of_the_mean_size": 5.0, "mean_absolute_difference_in_changes_between_members_as_percent_of_their_mean_size": 16.1}, "r²SCAN-D4 against ωB97M-V": {"on_each_member's_sign": {"agree": 14, "disagree": 0}, "on_each_pair's_order": {"agree": 82, "disagree": 0, "too_close_to_tell": 9}, "mean_difference": 2.23, "mean_absolute_difference_as_percent_of_the_mean_size": 3.8, "mean_absolute_difference_in_changes_between_members_as_percent_of_their_mean_size": 8.5}, "ωB97M(2) against ωB97M-V": {"on_each_member's_sign": {"agree": 14, "disagree": 0}, "on_each_pair's_order": {"agree": 86, "disagree": 0, "too_close_to_tell": 5}, "mean_difference": 0.143, "mean_absolute_difference_as_percent_of_the_mean_size": 1.8, "mean_absolute_difference_in_changes_between_members_as_percent_of_their_mean_size": 5.7}, "CCSD(T) against ωB97M-V": {"on_each_member's_sign": {"agree": 14, "disagree": 0}, "on_each_pair's_order": {"agree": 86, "disagree": 0, "too_close_to_tell": 5}, "mean_difference": -1.68, "mean_absolute_difference_as_percent_of_the_mean_size": 3.1, "mean_absolute_difference_in_changes_between_members_as_percent_of_their_mean_size": 7.6}}}, {"quantity": "the length of the bond that breaks, in Å", "methods_and_checks": ["Relaxed in PBE0-D3(BJ), in the DFT code. On 33 measured gas-phase bond lengths, PBE0-D3(BJ) is off by a mean of 0.009 Å (0.5%), and passes the marks that were set beforehand."], "members": [{"member": "SnCl2(PMe3) (L = PMe3, trimethylphosphine)", "PBE0-D3(BJ)": 2.698}, {"member": "SnCl2(AsH3) (L = AsH3, arsine)", "PBE0-D3(BJ)": 2.941}, {"member": "SnCl2(NH3) (L = NH3, ammine)", "PBE0-D3(BJ)": 2.376}, {"member": "SnCl2(NH2Me) (L = NH2Me, methylamine)", "PBE0-D3(BJ)": 2.351}, {"member": "SnCl2(NHMe2) (L = NHMe2, dimethylamine)", "PBE0-D3(BJ)": 2.36}, {"member": "SnCl2(NMe3) (L = NMe3, trimethylamine)", "PBE0-D3(BJ)": 2.4}, {"member": "SnCl2(py) (L = py, pyridine)", "PBE0-D3(BJ)": 2.356}, {"member": "SnCl2(NCMe) (L = NCMe, acetonitrile)", "PBE0-D3(BJ)": 2.507}, {"member": "SnCl2(OH2) (L = OH2, aqua)", "PBE0-D3(BJ)": 2.382}, {"member": "SnCl2(OMe2) (L = OMe2, dimethyl ether)", "PBE0-D3(BJ)": 2.381}, {"member": "SnCl2(thf) (L = thf, tetrahydrofuran)", "PBE0-D3(BJ)": 2.333}, {"member": "SnCl2(SMe2) (L = SMe2, dimethyl sulfide)", "PBE0-D3(BJ)": 2.772}]}]}